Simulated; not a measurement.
{"formula": "Y2Ni2In", "space_group": "P4/mbm", "property": "optical response and colour of a metal", "method": {"name": "r²SCAN", "program": "dft", "known_error": "In our tests on 21 metals, its reflectance near 633 nm missed the measured one by 4 percentage points in the median, but by 19 to 28 in copper, TiN and AuAl₂, and in an earlier test by 38 in VN."}, "notes": ["The spectrum is that of independent particles, without local fields or spin–orbit coupling. The free electrons' damping isn't calculated, but taken as 0.1 eV. The transitions between bands are smeared by 0.1 eV, and their lifetimes, which would smooth peaks and dips, are left out.", "A reflectance is a flat surface's at normal incidence, and the colour is that of its mirror reflection in daylight. They and ε are means over polarisations. The film is free-standing and has that mean ε, and the sunlight is AM1.5G. The sphere is far smaller than the wavelength, and a value for a range is a mean over photon energy.", "The lowest plasmon is taken as the first energy at which ε₁ rises through zero with an ε₂ under 2, or under 5 if that zero is sharp. The strongest peak of energy loss can lie far higher. Over 8 eV ε₁ often grazes zero, so the plasmon can be many eV wide, and another zero could have counted. Its energy hasn't been tested against measurement.", "The remaining notes are on the crystal's structure and ground state.", "A real form can lie above another if it is made at high pressure or temperature. DFT can also misrank two forms, as r²SCAN puts rutile above anatase, and hcp Co above bcc."], "structure": {"cell": {"a": 7.374, "c": 3.656}, "sites": [["Y", "4g", 0.1776, 0.6776, 0], ["Ni", "4h", 0.3833, 0.8833, 0.5], ["In", "2b", 0, 0, 0.5]], "relaxed_in": "r²SCAN", "starting_structure": "a calculated one from the Materials Project"}, "values": {"unscreened_plasma_energy_of_free_electrons_eV": 3.79, "least_unscreened_plasma_energy_over_polarisations_eV": 3.42, "polarisation_of_plasmon_and_onset": "along c", "lowest_plasmon_eV": 13.4, "interband_onset_eV": null, "reflectance_percent": {"450 nm": 54, "550 nm": 55, "633 nm": 58, "650 nm": 58}, "permittivity_at_633_nm": {"ε1": -4.6, "ε2": 19}, "interband_ε2": {"0.5 eV": 72, "0.75 eV": 58, "1 eV": 31, "1.25 eV": 31, "1.5 eV": 22, "2 eV": 18, "3 eV": 11, "5 eV": 6.5}, "plasmonic_quality_−ε1/ε2_at_633_nm": 0.25, "colour_CIELAB": {"L*": 79, "a*": 2, "b*": 2, "C*": 3}, "sunlight_absorbed_by_an_opaque_piece_percent": 38, "daylight_through_a_10_nm_film_percent": 27, "width_of_hyperbolic_range_eV": 0.0, "absorption_of_a_small_sphere_in_water_um2_per_um3": {"400 to 700 nm": 18, "700 to 1350 nm": 5.5}, "mean_interband_ε2_from_800_to_2500_nm": 41}, "ground_state": {"method": "r²SCAN", "program": "dft", "energy_above_hull_meV_per_atom": 34, "magnetic_order": "none"}, "notes_on_the_results": {"notes": ["The free electrons' plasma energy is 3.79 eV (3.4 across c and 4.4 along c). The plasmon is given for light polarised along c, where the crystal conducts best. That polarisation's ε₁ first rises through zero at 4.29 eV, but with an ε₂ of 8.0 that is too damped to count as a plasmon. The lowest zero that is sharp, or has little loss, is the plasmon at 13.40 eV.", "For light polarised along c, the ε₂ of the transitions between bands is already over 1 at 0.3 eV, the lowest energy that is looked at, so no onset is given. A clear window, in which it stays under 1 just above the plasmon, is looked for only where the plasmon lies under 5 eV.", "At 633 nm, depending on the polarisation, it reflects 57% across c and 61% along c, a contrast of 4 points.", "The absorption of a small sphere of it in water has no strong, clear peak between 0.5 and 5 eV, but rises to 75 μm² per μm³ by 5 eV. The sphere's plasmon needs ε₁ near −3.5 and a small ε₂.", "From 4.30 eV to 4.45 eV, ε₁ is negative for one polarisation and positive for another. But to count as hyperbolic it has to be larger in size than ε₂ in both, and no such range is 0.05 eV wide. Within that stretch it comes nearest at 4.36 eV, where ε is −2.8 + 6.0i across c and 0.16 + 8.3i along c.", "The remaining notes are on the crystal's structure and ground state.", "The crystal lies 34 meV per atom above another structure of this formula, one from the Materials Project in space group Cmmm."]}, "run_times": {"this_property": ["r²SCAN single point with independent-particle optics (10 atoms, 300 k-points, 98 empty bands): 24 min on 4 vCPUs (AMD EPYC)."]}}